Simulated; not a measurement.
{"material": "monolayer SnO on Al(111)", "family": "contacts to monolayer semiconductors", "design": {"channel": "SnO", "contact": "Al", "face": null}, "system": "monolayer SnO on Al(111)", "channel": "SnO", "contact": "Al", "contact_structure": "fcc", "contact_face": "(111)", "method": "One unstrained sheet on a slab of the contact, relaxed in r²SCAN+rVV10 by our DFT code, with 0.1 eV of Gaussian smearing, from a structure that the learned potential PET-MAD had chosen and relaxed. The free sheet's HSE06 band edges, with spin–orbit shifts from r²SCAN in VASP, are placed by the electrostatic potential at the sheet's innermost atoms. The values are the cells' weighted mean.", "check_against_measurements": {"summary": "Against published spectra of 18 monolayers on clean conductors (such as those of Bruix et al.), hole barriers were 0.20 eV off (root mean square, and 0.64 at worst), and the change from one channel to another 0.13 eV off, while three monolayer transistors' electron barriers (Xing et al. and Liu et al.) were 0.16 to 0.63 eV under the calculated ones. The change from one contact to another is much less sure: in those spectra it was 0.23 eV off, no better than predicting no change (0.20), and in devices, mostly of thicker flakes that were calculated as one sheet, it was 0.34 eV off against 0.42, a gain that rests on one laboratory's series, with only 5 of 14 large calculated changes measured at half their size or more. One more measured contact gave no result, as its relaxation didn't settle. A later comparison, with one spectrum each of MoSSe, WSSe, PtTe₂, phosphorene, arsenene and PbI₂ (such as that of Sakano et al.), was worse: their hole barriers were 0.38 eV off (0.73 for phosphorene), and a change of channel 0.41 eV, against 0.73 for predicting none. Beyond those, only the dichalcogenides of Mo and W, PtSe₂, InSe and GaSe were compared. The other properties, the metallic compounds and most of the other contacts weren't.", "properties": {"electron barrier": {"bar": "missed, with an error of 0.23 eV in a change of contact in spectra, against 0.20 for predicting no change, though it met the bar in devices and, over all the spectra, for a change of channel", "least_change_taken_as_resolved": "0.45 eV"}, "hole barrier": {"bar": "missed, with an error of 0.23 eV in a change of contact in spectra, against 0.20 for predicting no change, though it met the bar in devices and, over all the spectra, for a change of channel", "least_change_taken_as_resolved": "0.45 eV"}}, "failed": {"a barrier's change between two contacts, against spectra": "an error in a change of 0.23 eV, against a bar of 0.40 and 0.20 for predicting no change, though it beat that against devices"}}, "limits": "This is an ideal, clean and static contact to an undoped sheet, unlike a metal that is evaporated straight onto one. The free sheet's edges are moved rigidly, which leaves out the contact's screening of the gap and the mixing of their states. Barriers read from transistors can be far lower. Only pure Fe, Co and Ni have spin, and no charge density wave is looked for, though a contact's free top layer can relax into one. The sheet can shift one thin slab's work function by up to about 0.3 eV.", "definitions": "The electron barrier is the sheet's conduction edge less the Fermi level, and the hole barrier the Fermi level less its valence edge. The spacing is between the two facing planes of atoms. The work of separation parts the two without letting either relax.", "free_sheet": {"structure": "litharge type", "lattice_A": [3.755, 3.755], "ionisation_energy_eV": 6.131, "electron_affinity_eV": 2.143}, "values": {"electron_barrier_eV": 1.589, "hole_barrier_eV": 2.399, "work_function_of_slab_underside_eV": 4.114, "vacuum_level_change_on_adding_sheet_eV": -0.304, "rigid_work_of_separation_J_per_m2": 0.469, "spacing_between_outer_planes_A": 2.791}, "cells": [{"contact_thickness": "4 planes", "contact_strains": [-0.0037, -0.0413], "area_A2": 98.69, "weight": 0.5, "values": {"electron_barrier_eV": 1.566, "hole_barrier_eV": 2.423, "work_function_of_slab_underside_eV": 4.066, "vacuum_level_change_on_adding_sheet_eV": -0.277, "rigid_work_of_separation_J_per_m2": 0.475, "spacing_between_outer_planes_A": 2.766}, "largest_force_eV_per_A": 0.021, "structure_from_learned_potential": {"cell_A": [[3.755, 7.51, 0.0], [-11.265, 3.755, 0.0], [0.0, 0.0, 26.321]], "symbols": ["Sn", "Sn", "O", "O", "Sn", "Sn", "O", "O", "Sn", "Sn", "O", "O", "Sn", "Sn", "O", "O", "Sn", "Sn", "O", "O", "Sn", "Sn", "O", "O", "Sn", "Sn", "O", "O", "Al", "Al", "Al", "Al", "Al", "Al", "Al", "Al", "Al", "Al", "Al", "Al", "Al", "Al", "Al", "Al", "Al", "Al", "Al", "Al", "Al", "Al", "Al", "Al", "Al", "Al", "Al", "Al", "Al", "Al", "Al", "Al", "Al", "Al", "Al", "Al", "Al", "Al", "Al", "Al", "Al", "Al", "Al", "Al", "Al", "Al", "Al", "Al", "Al", "Al", "Al", "Al", "Al", "Al", "Al", "Al", "Al", "Al", "Al", "Al"], "positions_A": [[-10.218, 12.216, 19.309], [-8.394, 14.119, 16.943], [-10.226, 14.111, 18.187], [-8.355, 12.253, 18.122], [-10.225, 16.016, 19.321], [-8.409, 17.928, 16.945], [-10.261, 17.933, 18.203], [-8.397, 16.033, 18.07], [-6.468, 12.296, 19.28], [-4.552, 14.144, 16.911], [-6.487, 14.161, 18.031], [-4.571, 12.311, 18.139], [-6.474, 16.027, 19.22], [-4.57, 17.92, 16.899], [-6.483, 17.886, 18.016], [-4.566, 16.028, 18.067], [-2.732, 8.57, 19.319], [-0.799, 10.36, 16.96], [-2.695, 10.417, 18.061], [-0.849, 8.502, 18.171], [-2.684, 12.272, 19.285], [-0.806, 14.171, 16.993], [-2.655, 14.155, 18.13], [-0.795, 12.252, 18.082], [-2.704, 16.059, 19.279], [-0.836, 17.95, 16.915], [-2.704, 17.937, 18.106], [-0.834, 16.085, 18.09], [0.042, 0.026, 14.123], [1.258, 2.495, 14.07], [-1.502, 2.251, 14.169], [-4.253, 2.004, 14.154], [2.5, 5.016, 14.077], [-0.212, 4.762, 14.074], [-2.98, 4.522, 14.035], [-5.77, 4.269, 14.059], [-8.501, 4.008, 14.12], [1.015, 7.294, 14.041], [-1.749, 7.013, 14.139], [-4.498, 6.753, 14.193], [-7.247, 6.509, 14.117], [-3.247, 9.234, 14.066], [-6.014, 8.994, 14.069], [-7.426, 9.679, 11.728], [-9.93, 4.673, 11.728], [-1.418, 0.668, 11.728], [-0.417, 7.927, 11.728], [-8.678, 7.176, 11.728], [-0.167, 3.171, 11.728], [-2.92, 2.92, 11.728], [-5.674, 2.67, 11.728], [-4.673, 9.93, 11.728], [1.085, 5.674, 11.728], [-1.669, 5.424, 11.728], [-4.422, 5.173, 11.728], [-7.176, 4.923, 11.728], [-3.171, 7.677, 11.728], [-5.924, 7.426, 11.728], [-7.343, 8.094, 9.369], [-6.091, 10.597, 9.369], [2.42, 6.592, 9.369], [-0.334, 6.342, 9.369], [-8.594, 5.591, 9.369], [-0.083, 1.585, 9.369], [-2.837, 1.335, 9.369], [-1.836, 8.594, 9.369], [-4.589, 8.344, 9.369], [1.168, 4.089, 9.369], [-1.585, 3.838, 9.369], [-4.339, 3.588, 9.369], [-7.092, 3.338, 9.369], [-3.087, 6.091, 9.369], [-5.841, 5.841, 9.369], [-7.259, 6.508, 7.0], [-6.008, 9.012, 7.0], [2.503, 5.006, 7.0], [-0.25, 4.756, 7.0], [-8.511, 4.005, 7.0], [0.0, 0.0, 7.0], [1.001, 7.259, 7.0], [-1.752, 7.009, 7.0], [-4.506, 6.759, 7.0], [1.252, 2.503, 7.0], [-1.502, 2.253, 7.0], [-4.256, 2.003, 7.0], [-3.254, 9.262, 7.0], [-3.004, 4.506, 7.0], [-5.758, 4.256, 7.0]]}, "structure_after_dft": {"cell_A": [[3.755, 7.51, 0.0], [-11.265, 3.755, 0.0], [0.0, 0.0, 26.321]], "symbols": ["Sn", "Sn", "O", "O", "Sn", "Sn", "O", "O", "Sn", "Sn", "O", "O", "Sn", "Sn", "O", "O", "Sn", "Sn", "O", "O", "Sn", "Sn", "O", "O", "Sn", "Sn", "O", "O", "Al", "Al", "Al", "Al", "Al", "Al", "Al", "Al", "Al", "Al", "Al", "Al", "Al", "Al", "Al", "Al", "Al", "Al", "Al", "Al", "Al", "Al", "Al", "Al", "Al", "Al", "Al", "Al", "Al", "Al", "Al", "Al", "Al", "Al", "Al", "Al", "Al", "Al", "Al", "Al", "Al", "Al", "Al", "Al", "Al", "Al", "Al", "Al", "Al", "Al", "Al", "Al", "Al", "Al", "Al", "Al", "Al", "Al", "Al", "Al"], "positions_A": [[-10.196, 12.237, 19.219], [-8.356, 14.146, 16.868], [-10.217, 14.122, 18.078], [-8.336, 12.26, 18.029], [-10.221, 16.004, 19.241], [-8.382, 17.93, 16.889], [-10.26, 17.918, 18.129], [-8.381, 16.044, 18.022], [-6.473, 12.284, 19.21], [-4.588, 14.148, 16.851], [-6.489, 14.17, 18.016], [-4.594, 12.296, 18.054], [-6.471, 16.039, 19.177], [-4.562, 17.899, 16.836], [-6.466, 17.896, 17.972], [-4.574, 16.016, 18.034], [-2.728, 8.55, 19.257], [-0.823, 10.366, 16.896], [-2.713, 10.398, 18.017], [-0.845, 8.502, 18.114], [-2.72, 12.26, 19.213], [-0.825, 14.158, 16.958], [-2.678, 14.141, 18.07], [-0.817, 12.246, 18.038], [-2.722, 16.039, 19.232], [-0.852, 17.903, 16.858], [-2.707, 17.909, 18.066], [-0.841, 16.048, 18.063], [0.04, 0.017, 14.12], [1.265, 2.5, 14.099], [-1.495, 2.243, 14.13], [-4.24, 1.991, 14.131], [2.514, 5.003, 14.114], [-0.218, 4.754, 14.104], [-2.978, 4.513, 14.109], [-5.745, 4.265, 14.103], [-8.485, 4.021, 14.111], [1.022, 7.256, 14.077], [-1.738, 7.003, 14.119], [-4.484, 6.759, 14.159], [-7.227, 6.512, 14.088], [-3.228, 9.256, 14.102], [-5.994, 9.012, 14.13], [-7.426, 9.679, 11.741], [-9.93, 4.673, 11.741], [-1.418, 0.668, 11.741], [-0.417, 7.927, 11.741], [-8.678, 7.176, 11.741], [-0.167, 3.171, 11.741], [-2.92, 2.92, 11.741], [-5.674, 2.67, 11.741], [-4.673, 9.93, 11.741], [1.085, 5.674, 11.741], [-1.669, 5.424, 11.741], [-4.422, 5.173, 11.741], [-7.176, 4.923, 11.741], [-3.171, 7.677, 11.741], [-5.924, 7.426, 11.741], [-7.343, 8.094, 9.406], [-6.091, 10.597, 9.406], [2.42, 6.592, 9.406], [-0.334, 6.342, 9.406], [-8.594, 5.591, 9.406], [-0.083, 1.585, 9.406], [-2.837, 1.335, 9.406], [-1.836, 8.594, 9.406], [-4.589, 8.344, 9.406], [1.168, 4.089, 9.406], [-1.585, 3.838, 9.406], [-4.339, 3.588, 9.406], [-7.092, 3.338, 9.406], [-3.087, 6.091, 9.406], [-5.841, 5.841, 9.406], [-7.259, 6.508, 7.051], [-6.008, 9.012, 7.051], [2.503, 5.006, 7.051], [-0.25, 4.756, 7.051], [-8.511, 4.005, 7.051], [0.0, 0.0, 7.051], [1.001, 7.259, 7.051], [-1.752, 7.009, 7.051], [-4.506, 6.759, 7.051], [1.252, 2.503, 7.051], [-1.502, 2.253, 7.051], [-4.256, 2.003, 7.051], [-3.254, 9.262, 7.051], [-3.004, 4.506, 7.051], [-5.758, 4.256, 7.051]]}}, {"contact_thickness": "5 planes", "contact_strains": [-0.0037, -0.0413], "area_A2": 98.69, "weight": 0.5, "values": {"electron_barrier_eV": 1.613, "hole_barrier_eV": 2.375, "work_function_of_slab_underside_eV": 4.162, "vacuum_level_change_on_adding_sheet_eV": -0.332, "rigid_work_of_separation_J_per_m2": 0.463, "spacing_between_outer_planes_A": 2.816}, "largest_force_eV_per_A": 0.016, "structure_from_learned_potential": {"cell_A": [[3.755, 7.51, 0.0], [-11.265, 3.755, 0.0], [0.0, 0.0, 28.679]], "symbols": ["Sn", "Sn", "O", "O", "Sn", "Sn", "O", "O", "Sn", "Sn", "O", "O", "Sn", "Sn", "O", "O", "Sn", "Sn", "O", "O", "Sn", "Sn", "O", "O", "Sn", "Sn", "O", "O", "Al", "Al", "Al", "Al", "Al", "Al", "Al", "Al", "Al", "Al", "Al", "Al", "Al", "Al", "Al", "Al", "Al", "Al", "Al", "Al", "Al", "Al", "Al", "Al", "Al", "Al", "Al", "Al", "Al", "Al", "Al", "Al", "Al", "Al", "Al", "Al", "Al", "Al", "Al", "Al", "Al", "Al", "Al", "Al", "Al", "Al", "Al", "Al", "Al", "Al", "Al", "Al", "Al", "Al", "Al", "Al", "Al", "Al", "Al", "Al", "Al", "Al", "Al", "Al", "Al", "Al", "Al", "Al", "Al", "Al", "Al", "Al", "Al", "Al", "Al"], "positions_A": [[-7.273, 4.004, 21.567], [-5.37, 5.89, 19.236], [-7.285, 5.858, 20.357], [-5.363, 4.006, 20.422], [-7.254, 7.696, 21.654], [-5.443, 9.611, 19.291], [-7.267, 9.594, 20.544], [-5.398, 7.734, 20.448], [-3.494, 4.043, 21.618], [-1.621, 5.934, 19.258], [-3.496, 5.915, 20.436], [-1.622, 4.069, 20.43], [-3.513, 7.783, 21.613], [-1.594, 9.64, 19.25], [-3.536, 9.654, 20.37], [-1.612, 7.809, 20.48], [0.24, 0.237, 21.679], [2.048, 2.154, 19.304], [0.205, 2.159, 20.568], [2.061, 0.257, 20.423], [0.222, 4.064, 21.675], [2.161, 5.847, 19.314], [0.266, 5.913, 20.42], [2.107, 3.99, 20.53], [0.274, 7.772, 21.631], [2.163, 9.66, 19.34], [0.31, 9.65, 20.463], [2.168, 7.742, 20.432], [0.019, 0.014, 16.373], [1.256, 2.501, 16.495], [-1.496, 2.246, 16.542], [-4.244, 2.0, 16.452], [2.506, 5.006, 16.497], [-0.244, 4.724, 16.403], [-3.012, 4.487, 16.406], [-5.756, 4.262, 16.415], [-8.471, 4.009, 16.407], [0.985, 7.269, 16.398], [-1.744, 7.008, 16.466], [-4.466, 6.784, 16.457], [-7.248, 6.541, 16.384], [-3.248, 9.252, 16.409], [-6.007, 9.01, 16.518], [-7.426, 9.679, 14.072], [-9.93, 4.673, 14.072], [-1.418, 0.668, 14.072], [-0.417, 7.927, 14.072], [-8.678, 7.176, 14.072], [-0.167, 3.171, 14.072], [-2.92, 2.92, 14.072], [-5.674, 2.67, 14.072], [-4.673, 9.93, 14.072], [1.085, 5.674, 14.072], [-1.669, 5.424, 14.072], [-4.422, 5.173, 14.072], [-7.176, 4.923, 14.072], [-3.171, 7.677, 14.072], [-5.924, 7.426, 14.072], [-7.343, 8.094, 11.726], [-6.091, 10.597, 11.726], [2.42, 6.592, 11.726], [-0.334, 6.342, 11.726], [-8.594, 5.591, 11.726], [-0.083, 1.585, 11.726], [-2.837, 1.335, 11.726], [-1.836, 8.594, 11.726], [-4.589, 8.344, 11.726], [1.168, 4.089, 11.726], [-1.585, 3.838, 11.726], [-4.339, 3.588, 11.726], [-7.092, 3.338, 11.726], [-3.087, 6.091, 11.726], [-5.841, 5.841, 11.726], [-7.259, 6.508, 9.367], [-6.008, 9.012, 9.367], [2.503, 5.006, 9.367], [-0.25, 4.756, 9.367], [-8.511, 4.005, 9.367], [0.0, 0.0, 9.367], [1.001, 7.259, 9.367], [-1.752, 7.009, 9.367], [-4.506, 6.759, 9.367], [1.252, 2.503, 9.367], [-1.502, 2.253, 9.367], [-4.256, 2.003, 9.367], [-3.254, 9.262, 9.367], [-3.004, 4.506, 9.367], [-5.758, 4.256, 9.367], [-7.176, 4.923, 7.0], [-5.924, 7.426, 7.0], [-8.678, 7.176, 7.0], [-0.167, 3.171, 7.0], [-4.673, 9.93, 7.0], [-7.426, 9.679, 7.0], [1.085, 5.674, 7.0], [-1.669, 5.424, 7.0], [-4.422, 5.173, 7.0], [-9.93, 4.673, 7.0], [-1.418, 0.668, 7.0], [-0.417, 7.927, 7.0], [-3.171, 7.677, 7.0], [-2.92, 2.92, 7.0], [-5.674, 2.67, 7.0]]}, "structure_after_dft": {"cell_A": [[3.755, 7.51, 0.0], [-11.265, 3.755, 0.0], [0.0, 0.0, 28.679]], "symbols": ["Sn", "Sn", "O", "O", "Sn", "Sn", "O", "O", "Sn", "Sn", "O", "O", "Sn", "Sn", "O", "O", "Sn", "Sn", "O", "O", "Sn", "Sn", "O", "O", "Sn", "Sn", "O", "O", "Al", "Al", "Al", "Al", "Al", "Al", "Al", "Al", "Al", "Al", "Al", "Al", "Al", "Al", "Al", "Al", "Al", "Al", "Al", "Al", "Al", "Al", "Al", "Al", "Al", "Al", "Al", "Al", "Al", "Al", "Al", "Al", "Al", "Al", "Al", "Al", "Al", "Al", "Al", "Al", "Al", "Al", "Al", "Al", "Al", "Al", "Al", "Al", "Al", "Al", "Al", "Al", "Al", "Al", "Al", "Al", "Al", "Al", "Al", "Al", "Al", "Al", "Al", "Al", "Al", "Al", "Al", "Al", "Al", "Al", "Al", "Al", "Al", "Al", "Al"], "positions_A": [[-7.273, 4.009, 21.568], [-5.365, 5.881, 19.228], [-7.281, 5.866, 20.367], [-5.368, 4.003, 20.434], [-7.251, 7.711, 21.622], [-5.418, 9.622, 19.272], [-7.271, 9.597, 20.485], [-5.386, 7.741, 20.436], [-3.507, 4.031, 21.618], [-1.63, 5.896, 19.249], [-3.491, 5.897, 20.444], [-1.628, 4.032, 20.44], [-3.506, 7.776, 21.596], [-1.618, 9.649, 19.24], [-3.534, 9.657, 20.391], [-1.623, 7.799, 20.441], [0.237, 0.219, 21.645], [2.067, 2.145, 19.294], [0.204, 2.137, 20.54], [2.072, 0.253, 20.417], [0.223, 4.039, 21.659], [2.128, 5.846, 19.296], [0.248, 5.894, 20.432], [2.101, 3.984, 20.51], [0.244, 7.762, 21.612], [2.141, 9.646, 19.349], [0.291, 9.642, 20.461], [2.142, 7.735, 20.429], [0.023, 0.005, 16.435], [1.257, 2.494, 16.486], [-1.49, 2.243, 16.537], [-4.233, 1.99, 16.453], [2.513, 4.989, 16.497], [-0.231, 4.729, 16.446], [-3.016, 4.486, 16.458], [-5.761, 4.241, 16.44], [-8.478, 3.999, 16.433], [0.99, 7.263, 16.43], [-1.742, 7.01, 16.455], [-4.468, 6.771, 16.462], [-7.246, 6.511, 16.418], [-3.256, 9.24, 16.446], [-6.014, 8.991, 16.502], [-7.426, 9.679, 14.078], [-9.93, 4.673, 14.078], [-1.418, 0.668, 14.078], [-0.417, 7.927, 14.078], [-8.678, 7.176, 14.078], [-0.167, 3.171, 14.078], [-2.92, 2.92, 14.078], [-5.674, 2.67, 14.078], [-4.673, 9.93, 14.078], [1.085, 5.674, 14.078], [-1.669, 5.424, 14.078], [-4.422, 5.173, 14.078], [-7.176, 4.923, 14.078], [-3.171, 7.677, 14.078], [-5.924, 7.426, 14.078], [-7.343, 8.094, 11.728], [-6.091, 10.597, 11.728], [2.42, 6.592, 11.728], [-0.334, 6.342, 11.728], [-8.594, 5.591, 11.728], [-0.083, 1.585, 11.728], [-2.837, 1.335, 11.728], [-1.836, 8.594, 11.728], [-4.589, 8.344, 11.728], [1.168, 4.089, 11.728], [-1.585, 3.838, 11.728], [-4.339, 3.588, 11.728], [-7.092, 3.338, 11.728], [-3.087, 6.091, 11.728], [-5.841, 5.841, 11.728], [-7.259, 6.508, 9.376], [-6.008, 9.012, 9.376], [2.503, 5.006, 9.376], [-0.25, 4.756, 9.376], [-8.511, 4.005, 9.376], [0.0, 0.0, 9.376], [1.001, 7.259, 9.376], [-1.752, 7.009, 9.376], [-4.506, 6.759, 9.376], [1.252, 2.503, 9.376], [-1.502, 2.253, 9.376], [-4.256, 2.003, 9.376], [-3.254, 9.262, 9.376], [-3.004, 4.506, 9.376], [-5.758, 4.256, 9.376], [-7.176, 4.923, 6.989], [-5.924, 7.426, 6.989], [-8.678, 7.176, 6.989], [-0.167, 3.171, 6.989], [-4.673, 9.93, 6.989], [-7.426, 9.679, 6.989], [1.085, 5.674, 6.989], [-1.669, 5.424, 6.989], [-4.422, 5.173, 6.989], [-9.93, 4.673, 6.989], [-1.418, 0.668, 6.989], [-0.417, 7.927, 6.989], [-3.171, 7.677, 6.989], [-2.92, 2.92, 6.989], [-5.674, 2.67, 6.989]]}}], "run_times": ["starting structure from the learned potential PET-MAD, 2 runs (88 to 103 atoms): 62 to 83 s each on 16 vCPUs (AMD EPYC).", "r²SCAN+rVV10 relaxation in our DFT code (88 atoms): 553 s on 16 vCPUs (Intel Xeon).", "r²SCAN+rVV10 single point in our DFT code, 2 runs (88 to 103 atoms): 57 to 119 s each on 60 vCPUs (AMD EPYC, Intel Xeon).", "r²SCAN+rVV10 single points on the whole and its two parts in our DFT code (88 atoms): 335 s on 16 vCPUs (Intel Xeon).", "r²SCAN+rVV10 relaxation in our DFT code (103 atoms): 221 s on 60 vCPUs (Intel Xeon).", "r²SCAN+rVV10 single points on the whole and its two parts in our DFT code (103 atoms): 48 s on 60 vCPUs (AMD EPYC)."]}